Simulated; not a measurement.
{"formula": "Ba3Pd7Au2", "space_group": "R-3m", "property": "relaxed structure and formation energy", "method": {"name": "r²SCAN", "program": "dft", "known_error": "On alloys and other crystals with few anions or none in our tests, it missed measured formation enthalpies by 0.05 eV per atom and volumes by 1.5% on average. Its competing phases and elements may have used any of our builds. Put on one zero, their energies agreed within 0.13 meV per atom in nine of ten, but about one magnetic run in fifty ended in another state."}, "notes": ["A learned potential took the relaxation's first steps, and DFT finished it. No distortion of lower symmetry was looked for, except any that an order of spins or orbitals brings, so the crystal may be unstable against one.", "The values with spin–orbit coupling rest on a further run, with no atom moved. All the others leave it out.", "The hull is built from a list of measured and predicted phases of these elements, in the same method. Most of those were relaxed by a learned potential and then loosely by DFT, which in a few left the potential's cell as it was.", "In our tests the cohesive energies of 22 transition metals missed by 0.4 eV per atom on average, and a compound carries its elements' errors in proportion.", "The states at the Fermi level are averaged over about 0.1 eV.", "A label such as Ba1 counts that element's sites, in the structure's order.", "The formation energy is relative to bcc Ba, fcc Pd (ferromagnetic in r²SCAN, unlike the real metal; the moments lower that metal by about 10 meV per Pd atom) and fcc Au.", "Our list of phases has no other structure of this formula, so none was compared."], "values": {"formation_energy_eV_per_atom": -0.599, "energy_above_hull_meV_per_atom": 0, "cohesive_energy_eV_per_atom": 4.07, "band_gap_eV": 0.0, "states_at_fermi_level_per_eV_per_atom": 0.22, "unenhanced_sommerfeld_coefficient_mJ_per_K2_per_mol_of_atoms": 0.52, "density_g_per_cm3": 10.24, "volume_Å3_per_atom": 20.97, "magnetic_order": "none", "formation_energy_with_spin_orbit_eV_per_atom": -0.595, "band_gap_with_spin_orbit_eV": 0.0, "states_at_fermi_level_with_spin_orbit_per_eV_per_atom": 0.22, "dimensions_of_bonding": 3, "is_polar": false, "nearest_neighbours_Å": {"Pd–Au": 2.76, "Pd–Pd": 2.8, "Ba–Pd": 3.22, "Ba–Au": 3.27}, "neighbours": {"Ba1": "6 Au at 3.27 Å, 12 Pd at 3.62 Å and 2 Ba at 3.77 Å", "Ba2": "12 Pd (6 at 3.22, 3 at 3.36 and 3 at 3.44 Å) and 4 Ba (3 at 3.60 and 1 at 3.77 Å)", "Pd1": "6 Pd at 2.80 Å and 6 Ba at 3.36 Å [icosahedron]", "Pd2": "2 Au at 2.76 and 2.79 Å, 5 Pd (1 at 2.80, 2 at 2.83 and 2 at 2.84 Å) and 5 Ba (2 at 3.22, 1 at 3.44 and 2 at 3.62 Å) [icosahedron]", "Au": "6 Pd (3 at 2.76 and 3 at 2.79 Å), 3 Ba at 3.27 Å and 3 Au at 3.27 Å"}, "lowest_mixture_of_other_formulas": [{"formula": "BaPd2", "space_group": "Fd-3m", "share_of_atoms": 0.5, "formation_energy_eV_per_atom": -0.648, "structure_is_from": "the Materials Project"}, {"formula": "BaPd3Au2", "space_group": "P6/mmm", "share_of_atoms": 0.5, "formation_energy_eV_per_atom": -0.525, "structure_is_from": "OQMD"}], "energy_above_that_mixture_meV_per_atom": -12}, "structure": {"cell": {"a": 5.669, "c": 27.123}, "sites": [["Ba", "3a", 0, 0, 0], ["Ba", "6c", 0, 0, 0.139], ["Pd", "3b", 0, 0, 0.5], ["Pd", "18h", 0.1663, 0.8337, 0.4161], ["Au", "6c", 0, 0, 0.3326]], "relaxed_in": "r²SCAN", "before_relaxation": {"source": "a calculated one from the Alexandria database", "space_group": "R-3m", "cell": {"a": 5.726, "c": 27.528}, "sites": [["Ba", "3a", 0, 0, 0], ["Ba", "6c", 0, 0, 0.1394], ["Pd", "3b", 0, 0, 0.5], ["Pd", "18h", 0.1662, 0.8338, 0.4161], ["Au", "6c", 0, 0, 0.3325]]}}, "notes_on_the_results": {"notes": ["The relaxed crystal is itself among the listed phases, one from Alexandria.", "No lower state came from starting with parallel spins.", "It has no gap, as the valence and conduction bands overlap, by at least 0.26 eV.", "With spin–orbit coupling it has no gap, as the valence and conduction bands overlap by at least 0.25 eV. Without it there is none, as they overlap by at least 0.26 eV. The two overlaps come from different k-points, so a change in them needn't all be the coupling's."]}, "run_times": {"relaxation_and_ground_state": ["The learned potential PET-MAD, first guess at the structure, which DFT may not use (12 atoms): 12 s on 4 vCPUs (Intel Xeon).", "r²SCAN single point, 5 runs (12 atoms): from 13 s (196 k-points, light settings) to 28 s (196 k-points, spin-polarised, light settings) on 4 vCPUs (AMD EPYC), summing to 1.7 min.", "r²SCAN relaxation (12 atoms, 196 k-points, 4 steps): 10 s on 16 vCPUs (AMD EPYC).", "r²SCAN single point with band energies, 2 runs (12 atoms, 196 k-points): 14 s (bands at 98 k-points) and 28 s (bands at 303 k-points) on 16 vCPUs (AMD EPYC).", "r²SCAN single point with band energies, 2 runs (12 atoms, 196 k-points): 21 s (bands at 44 k-points) and 23 s (bands at 26 k-points) on 4 vCPUs (AMD EPYC).", "r²SCAN single point with density of states (12 atoms, 108 k-points, 864-point k-mesh for the density of states): 15 s on 16 vCPUs (AMD EPYC).", "r²SCAN+SOC single point with density of states (12 atoms, 108 k-points, 864-point k-mesh for the density of states): 36 s on 16 vCPUs (AMD EPYC).", "r²SCAN+SOC single point with band energies (12 atoms, 108 k-points, bands at 11 k-points): 13 s on 16 vCPUs (AMD EPYC).", "Together these used 41 vCPU-minutes."]}}